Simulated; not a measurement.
{"formula": "MgGaN", "space_group": "P4/nmm", "property": "lattice thermal conductivity", "of": {"temperature_K": 300}, "method": {"name": "the phonons' Boltzmann equation with three-phonon, four-phonon and isotope scattering but none by electrons, and wave-like tunnelling between branches, on forces from r²SCAN", "program": "The DFT code, phono3py 4.13 and FourPhonon 1.3, with our own scripts for the force constants", "known_error": "In our test on six metals, against the lattice's part in published calculations that have the electrons' scattering, three came within 15% and three were about 2 to 4 times too high, and four carbides and nitrides that we checked for their high values were 4 to 9 times too high."}, "notes": ["The crystal is taken as perfectly ordered, and any mixing of its elements on one kind of site, as in a solid solution, would usually lower the conductivity, and greatly if their masses differ widely.", "The conductivity is a mean over directions, for the perfect lattice as it is at 0 K, whether or not that survives to this temperature.", "The force constants were fitted to the forces in 108 randomly displaced supercells, without the long-range forces of Born charges, which need a gap.", "In r²SCAN the crystal has no gap, or one of under 0.1 eV. Heat that electrons carry, which is most of a good metal's, is left out, and so is their scattering of phonons. In our test, InAs, InSb and black phosphorus, whose calculated gaps are under 0.1 eV, came within 13% of their measured conductivities. Cu, TiC and θ-TaN came within 15% of the lattice's part in published calculations that have that scattering, but W was 4 times as high. Al was about 2 to 3.5 times as high as published even without it. TiN, HfN, TaC and NbC, which were checked for their high values, were 4 to 9 times as high as published lattice parts.", "The strongest bonds set the cubic forces' share, which says little of a loosely held atom.", "The carriers' medians are weighted by the heat that each mode carries, and that of the free path needn't be the product of the other two. These medians follow whichever modes still carry the heat, so more scattering can raise them.", "Branches are counted from the lowest at each wavevector.", "The phonons' mesh has 2,023 wavevectors, and a listed mode's share of the heat is that of all its equivalent wavevectors together. The modes nearest Γ also stand for the longer waves that the mesh misses, so their shares, and those of the lowest frequencies, depend on the mesh.", "Tunnelling between branches is in the conductivity, and is left out of the shares of the heat and of the medians.", "The grains' walls are taken to scatter every phonon. The values by axis within one grain have the bulk crystal's tunnelling.", "The heat capacity and the diffusivity too are the vibrations' alone.", "The supercells' electrons are smeared by 0.2 eV, which weakens any anomaly that comes from the Fermi surface.", "Wavevectors q are in the reciprocal axes of the conventional cell."], "caution": "Some of these results are doubtful; see the notes after them.", "values": {"conductivity_W_per_m_K": 9.5, "conductivity_by_axis_W_per_m_K": {"a": 10, "b": 10, "c": 8.3}, "isotopically_pure_conductivity_W_per_m_K": 9.7, "conductivity_in_100_nm_grains_W_per_m_K": 6.9, "conductivity_by_axis_within_one_100_nm_grain_W_per_m_K": {"a": 7.8, "b": 7.8, "c": 5.1}, "frequency_below_which_heat_is_carried_in_100_nm_grains_cm-1": {"50%": 124, "90%": 338}, "percent_of_heat_by_the_lowest_three_branches_in_100_nm_grains": 58, "lattice_thermal_diffusivity_mm2_per_s": 3.5, "isochoric_heat_capacity_MJ_per_m3_K": 2.7, "heat_carriers": {"median_free_path_nm": 16, "median_speed_km_per_s": 3.2, "median_lifetime_ps": 4.7, "percent_of_heat_capacity_that_carries_half_the_heat": 2.7}, "frequency_below_which_heat_is_carried_cm-1": {"50%": 95, "90%": 312}, "percent_of_heat_by_frequency_cm-1": {"0 to 50": 23, "50 to 100": 29, "100 to 150": 18, "150 to 200": 10, "200 to 250": 5, "250 to 300": 4, "300 to 350": 4, "350 to 400": 4, "over 400": 3}, "percent_of_heat_by_branch": {"1": 13, "2": 27, "3": 28, "4": 4, "5": 4, "6": 2, "7 to 18": 21}, "modes_that_carry_the_most_heat": [{"branch": 3, "at": "q = (1/17, 0, 0)", "equivalent_wavevectors": 4, "frequency_cm-1": 40, "speed_km_per_s": 6.0, "lifetime_ps": 58, "percent_of_heat": 4.5}, {"branch": 3, "at": "q = (1/17, 0, 1/7)", "equivalent_wavevectors": 8, "frequency_cm-1": 62, "speed_km_per_s": 6.7, "lifetime_ps": 20, "percent_of_heat": 3.4}, {"branch": 2, "at": "q = (1/17, 0, 1/7)", "equivalent_wavevectors": 8, "frequency_cm-1": 37, "speed_km_per_s": 3.9, "lifetime_ps": 51, "percent_of_heat": 2.9}, {"branch": 3, "at": "q = (0, 0, 1/7)", "equivalent_wavevectors": 2, "frequency_cm-1": 48, "speed_km_per_s": 7.3, "lifetime_ps": 45, "percent_of_heat": 2.7}, {"branch": 1, "at": "q = (1/17, 1/17, 0)", "equivalent_wavevectors": 4, "frequency_cm-1": 36, "speed_km_per_s": 3.5, "lifetime_ps": 100, "percent_of_heat": 2.3}, {"branch": 2, "at": "q = (1/17, 0, 0)", "equivalent_wavevectors": 4, "frequency_cm-1": 27, "speed_km_per_s": 4.4, "lifetime_ps": 52, "percent_of_heat": 2.2}, {"branch": 2, "at": "q = (1/17, 1/17, 1/7)", "equivalent_wavevectors": 8, "frequency_cm-1": 45, "speed_km_per_s": 3.6, "lifetime_ps": 39, "percent_of_heat": 1.6}, {"branch": 3, "at": "q = (1/17, 1/17, 1/7)", "equivalent_wavevectors": 8, "frequency_cm-1": 70, "speed_km_per_s": 6.2, "lifetime_ps": 12, "percent_of_heat": 1.6}], "heat_capacity_weighted_anharmonic_linewidth_percent_of_frequency": 1.8, "cubic_forces_at_classical_thermal_displacements_percent_of_harmonic": 17, "four_phonon_percent_of_heat_carrying_phonons_scattering": 10, "tunnelling_percent_of_conductivity": 2}, "structure": {"origin_choice": 2, "cell": {"a": 3.176, "c": 7.443}, "sites": [["Mg", "2c", 0.25, 0.25, 0.1271], ["Ga", "2c", 0.25, 0.25, 0.5909], ["N", "2c", 0.25, 0.25, 0.8401]], "relaxed_in": "r²SCAN", "starting_structure": "a guess, made by putting other elements into another crystal's structure, and relaxing or resizing it with learned potentials"}, "ground_state": {"method": "r²SCAN", "program": "dft", "energy_above_hull_meV_per_atom": 70, "magnetic_order": "none"}, "notes_on_the_results": {"notes": ["The conductivity would be 13% higher without four-phonon scattering, and 4% lower in the relaxation-time approximation.", "Our own correction for the longest sound waves, which phono3py's mesh samples poorly, gives 10% of the conductivity.", "Tunnelling isn't calculated again for the mean values without four-phonon scattering, with one isotope of each element and in grains, but is held at 0.21 W/(m K).", "By the fitted force constants, the lowest optical mode at Γ is 139 cm⁻¹, moving the atoms mostly perpendicular to c, with 46% of its kinetic energy on Mg, 35% on Ga and 18% on N; and the lowest mode of the waves that double the cell, at M, is 27 cm⁻¹, moving the atoms mostly perpendicular to c, with 99% of its kinetic energy on Ga. Under 40 cm⁻¹ the fit can be off by tens of cm⁻¹, and can hide a weak instability. But a separate calculation by frozen waves gave 4 cm⁻¹ for the lowest mode of the waves that double the cell. So at least one of the two calculations is off there, and the conductivity may be too.", "In its harmonic spectrum, by frozen waves, a mode at Γ or on the zone's boundary is too soft, beside the calculation's noise, to be sure of its frequency or that it's real."]}, "run_times": {"this_property": ["Drawing of randomly displaced supercells: 1 s on 4 vCPUs (AMD EPYC).", "r²SCAN single point, 112 runs: from 10 s (18 atoms, 96 k-points) to 59 s (30 atoms, 132 k-points) on 16 vCPUs (AMD EPYC), summing to 46 min.", "phono3py and FourPhonon, phonon Boltzmann transport with three-phonon scattering and randomly sampled four-phonon processes, after a fit of force constants to given forces (6 atoms, 2,023 three-phonon q-points): 3.8 min on 16 vCPUs (Intel Xeon).", "Together these used 13 vCPU-hours."]}}